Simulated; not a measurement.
{"material": "amorphous Zn₆₅In₂₅Al₁₀ oxide", "nominal_atomic_percent": {"Al": 4.6, "In": 11.49, "O": 54.02, "Zn": 29.89}, "how_its_cells_were_made": "The learned potential PET-MAD-S 1.6 cooled 6 melts of about 100 atoms (starting temperature 2700 to 3400 K) at 60 to 75 K/ps, with its pressure corrected to DFT's, to 45% of their starting temperature, and then to 300 K in a few ps. VASP, in r²SCAN+rVV10 without spin, then relaxed each glass's atoms and volume at 0 K. Springs kept the hot anions from pairing. So fast a quench leaves more disorder than a real glass has, and the composition may really crystallise or unmix.", "cell": "Number 3 of 6. One cell's values scatter about the glass's.", "atoms_in_the_cell": {"Al": 5, "In": 11, "O": 53, "Zn": 29}, "structure": {"method": "A learned potential's quench, last relaxed in r²SCAN+rVV10 by our DFT code.", "cubic_cell_side_angstrom": 10.651, "positions_angstrom": {"Al": [[1.66, 8.76, 2.09], [7.48, 6.2, 7.28], [2.54, 0.41, 7.84], [5.03, 0.53, 5.49], [0.8, 0.05, 4.54]], "In": [[7.7, 9.01, 7.41], [1.9, 7.52, 9.9], [0.17, 7.92, 4.8], [2.79, 2.94, 5.81], [5.32, 3.77, 3.64], [8.32, 4.94, 4.57], [10.29, 2.17, 6.41], [9.59, 1.76, 9.63], [0.63, 3.2, 3.13], [2.11, 3.84, 8.72], [4.36, 8.72, 7.76]], "O": [[9.32, 8.96, 6.05], [0.47, 7.95, 0.98], [6.15, 2.63, 8.04], [3.83, 4.11, 9.96], [3.9, 10.53, 6.71], [0.8, 0.69, 7.62], [2.11, 7.6, 3.47], [4.79, 2.32, 5.3], [6.68, 7.5, 6.43], [4.07, 5.0, 2.39], [0.85, 2.68, 10.02], [1.45, 9.46, 5.66], [2.89, 9.76, 9.04], [7.22, 4.37, 2.83], [4.88, 2.19, 2.43], [1.9, 1.43, 4.49], [3.54, 6.96, 8.64], [0.93, 5.61, 9.34], [8.92, 3.78, 10.17], [3.08, 7.97, 0.93], [1.98, 4.37, 4.42], [6.1, 4.98, 5.2], [8.82, 2.51, 7.78], [9.69, 2.44, 2.03], [2.35, 10.37, 1.68], [6.07, 9.18, 8.82], [0.4, 9.55, 3.26], [10.22, 0.28, 0.34], [2.16, 2.43, 1.95], [1.02, 3.59, 6.93], [3.09, 2.08, 7.89], [3.56, 4.57, 7.0], [0.9, 6.64, 6.41], [8.08, 8.69, 0.19], [0.76, 5.01, 1.86], [5.8, 7.45, 3.1], [7.58, 1.38, 0.32], [6.38, 5.26, 8.27], [5.86, 6.51, 0.32], [5.45, 9.86, 1.03], [8.74, 5.28, 6.56], [8.49, 7.12, 8.43], [9.94, 3.61, 4.75], [6.71, 0.08, 6.0], [7.69, 10.36, 3.05], [4.15, 1.41, 10.63], [9.61, 6.51, 3.88], [0.26, 8.39, 8.85], [8.6, 5.9, 1.16], [3.97, 7.64, 5.92], [4.48, 10.25, 4.05], [9.92, 0.78, 4.99], [8.51, 10.63, 8.46]], "Zn": [[0.42, 4.96, 5.63], [5.54, 6.93, 4.97], [8.38, 10.29, 4.78], [3.28, 1.03, 2.94], [6.97, 6.28, 2.09], [8.84, 0.7, 1.89], [3.65, 10.14, 0.2], [10.2, 6.56, 2.03], [4.85, 5.68, 9.47], [6.02, 8.37, 10.64], [4.64, 2.32, 9.1], [5.99, 9.48, 2.88], [3.64, 3.3, 1.08], [7.34, 1.27, 7.41], [7.41, 10.35, 10.08], [9.97, 9.08, 10.49], [0.07, 9.6, 7.35], [8.4, 3.74, 1.39], [7.64, 3.82, 8.75], [1.24, 1.22, 0.78], [2.82, 6.32, 6.78], [0.14, 4.42, 0.11], [10.38, 6.6, 8.02], [3.14, 8.91, 4.74], [4.37, 6.82, 1.73], [5.43, 4.03, 6.84], [5.81, 1.24, 1.05], [2.31, 5.67, 3.02], [8.19, 6.82, 10.26]]}}, "density": {"method": "The volume that VASP's r²SCAN+rVV10 gave after the learned potential's quench.", "known_error": "It was 4% from the measured density (root mean square) in 45 oxide glasses and dense films.", "g_per_cm3": 5.69}, "thermal_conductivity": {"method": "Calculated by the harmonic theory of Allen and Feldman, in r²SCAN+rVV10 without spin, by our plane-wave PAW DFT code. That relaxed the cell's atoms again at its volume, to 0.003 eV/Å, and found its force constants by perturbation theory, at 500 eV and Γ. They were interpolated to 4×4×4 wavevectors, with the long-ranged forces of the Born charges. A mode's diffusivity sums its couplings to the others by the heat flux, and we gave that sum's delta function a Gaussian's standard deviation of 1 meV, which is four spacings of the lower half of the modes. The modes have Bose–Einstein statistics, and the structure is frozen at every temperature. Anharmonicity, the long free paths of sound waves, any electrons' heat and a film's interfaces are left out.", "known_error": "It usually reads low, and it failed its check on films. For about 55 bulk oxide glasses at room temperature, it gave a median 0.8 of the measured value, and 0.65 to 1.1 for eight in ten. About a quarter of those were measured as diffusivities, which we multiplied by our own heat capacities. For 19 oxide and nitride films the median was 0.8 too, but that range was 0.5 to 1.6, and it predicted the changes between one laboratory's films no better than assuming none. In–Zn and In–Ga–Zn oxides read 0.45 to 0.75, and no oxide of Hf or Zr could be checked. Other temperatures are nearly unchecked, and the cold values can be much lower still, as Si₃N₄'s was at 100 K.", "at_300_k_w_per_m_k": 0.755, "along_x_y_and_z_at_300_k_w_per_m_k": [0.715, 0.758, 0.791], "by_temperature_w_per_m_k": {"100 K": 0.439, "150 K": 0.568, "200 K": 0.655, "250 K": 0.714, "300 K": 0.755, "400 K": 0.803, "500 K": 0.829, "600 K": 0.845}}, "dielectric_response": {"method": "Perturbation theory in r²SCAN+rVV10 by our DFT code, on a shifted 2×2×2 mesh, with the ions' part from the harmonic modes at Γ. One soft mode can dominate that part in a cell.", "known_error": "These weren't themselves checked against measurements. In 356 oxide cells both constants were a median 2% above those of a method in VASP, whose static constant erred by about 25% against measured oxides. That one was 1.6 to 1.8 times too high for five of nine films with much La or Zr, and only 0.4 to 0.6 of the four highest measured constants, those of Nb₂O₅, SrTa₂O₆, LaLuO₃ and a bismuth borate.", "electronic_dielectric_constant": 4.13, "static_dielectric_constant": 14.2, "mean_born_charges_e": {"Al": 2.7, "In": 3.18, "O": -2.06, "Zn": 2.1}}, "run_times": ["r²SCAN+rVV10 relaxation, perturbation theory with a field and Allen–Feldman sums in our DFT code (98 atoms): 551 s on 16 vCPUs (AMD EPYC)."]}